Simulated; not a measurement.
{"formula": "V5Cr6Mn", "space_group": "Cmmm", "property": "magnetic ground state among collinear orders", "method": {"name": "r²SCAN", "program": "dft", "known_error": "On metals of V to Ni other than oxides and halides in our tests, it told rightly whether a magnet has a net moment or is an antiferromagnet in 82 of 96, made strong magnets' net moments 14% too large on average, and gave moments to 13 of 22 that have no magnetic order. Its competing phases and elements may have used any of our builds. Put on one zero, their energies agreed within 0.13 meV per atom in nine of ten, but about one magnetic run in fifty ended in another state."}, "notes": ["The moments are spins alone, and a site's is that within a sphere whose radius is about 0.4 of its atom's shortest bond.", "A label such as V1 counts that element's sites, in the structure's order.", "Moments that are too large can reverse the polarisation's sign, as they do in iron.", "r²SCAN puts the magnetic metals Cr, Fe and Co too low in energy beside many of their compounds, so one that has been made can seem unstable, most of all where that element is among its competing phases.", "In our tests r²SCAN made most magnetic metals' net moments too large, a few by over half. A weak moment can be several times too large, and even a large one may not be real."], "caution": "Some of these results are doubtful; see the notes after them.", "values": {"magnetic_order": "ferrimagnetic", "kind_of_order_is_decided_in_this_method": true, "net_moment_μB_per_formula_unit": 2.67, "magnetisation_T": 0.2, "site_moments_μB": {"V1": -1.27, "V2": -1.11, "V3": -1.28, "Cr1": 2.02, "Cr2": 1.91, "Mn": -2.91}, "spin_polarisation_at_fermi_level_percent": -66, "list_of_orders": [{"order": "the ground state's order (spins opposed in all of the Cr2–V3 pairs at 2.55 Å)", "energy_meV_per_magnetic_atom": 0}, {"order": "spins opposed in 2/3 of the Cr2–V3 pairs at 2.55 Å (0.8 to 1.3 μB on V)", "energy_meV_per_magnetic_atom": 33}]}, "structure": {"cell": {"a": 4.175, "b": 12.523, "c": 5.898}, "sites": [["V", "2a", 0, 0, 0], ["V", "4i", 0, 0.333, 0], ["V", "4j", 0, 0.3332, 0.5], ["Cr", "4l", 0, 0.5, 0.2493], ["Cr", "8n", 0, 0.1668, 0.2505], ["Mn", "2d", 0, 0, 0.5]], "relaxed_in": "r²SCAN", "starting_structure": "a calculated one from the Alexandria database"}, "ground_state": {"method": "r²SCAN", "program": "dft", "energy_above_hull_meV_per_atom": 37}, "notes_on_the_results": {"notes": ["By their coarse meshes of k-points, the list's energies can be several meV off.", "The polarisation is averaged over about 0.1 eV, and is negative since it favours the minority spin.", "Spins are opposed in all of the Cr1–V1 pairs at 2.55 Å and in all of the Cr2–V3 pairs at 2.55 Å.", "This is the lowest state found from 52 collinear starts. The list's distances and energies, per V or Cr or Mn atom, are from rougher runs with fewer k-points, on one structure close to the final one. With the two compared states relaxed and with the full k-points, this state lies 70 meV per V or Cr or Mn atom below the state without moments."]}}